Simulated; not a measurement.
{"formula": "Nd2CuO4", "space_group": "I4/mmm", "property": "the electronic and static permittivities, Born charges and optical vibrations at Γ", "method": {"name": "the dielectric response, starting from the crystal as relaxed in r²SCAN", "program": "our DFT code", "run_in": "r²SCAN, with HSE06's ε∞", "as_run": ["Our DFT code calculated the vibrations at Γ and the Born charges in r²SCAN, from the forces and the Berry phases with atoms moved, for the relaxed crystal, in its magnetic order and averaged over that order's domains. Perturbation theory here doesn't take that functional with spin, so the electronic permittivity is HSE06's, on the same structure. In our tests HSE06's electronic permittivity was 5% below the measured one in MnO, and 7 to 25% below PBEsol+U's in four oxides."], "by_quantity": ["birefringence: HSE06, on the structure from r²SCAN, of the electrons alone, at long wavelengths; in size", "electronic permittivity: HSE06, on the structure from r²SCAN", "refractive index: HSE06, on the structure from r²SCAN, of the electrons alone, at long wavelengths"], "in_general": "Perturbation theory gives the electronic permittivity and, except in most magnets, the Born charges. Where it can't take the ground state's functional, another stands in. Harmonic vibrations give the ions' part. Against measurements, r²SCAN's electronic permittivity was typically 5% off (HSE06's 2%), at worst 31% high or 66% low, and the top frequency 3%. Across 120 crystals, r²SCAN's static permittivity was typically 4% off below 20, and 21% above. Our DFT code gives the electrons' response and force constants. A repeat uses VASP. Our own scripts take slopes where runs give only forces or Berry phases, impose symmetry and sum rules, find the modes, and apply Gonze and Lee's formulas.", "caveats": ["Our PAW files hold the 4f electrons of Nd in the core, as those of a trivalent ion, so its 4f moments and levels are left out unless a method treats that shell by name."]}, "notes": ["Our DFT code calculated the vibrations at Γ and the Born charges in r²SCAN, from the forces and the Berry phases with atoms moved, for the relaxed crystal, in its magnetic order and averaged over that order's domains. Perturbation theory here doesn't take that functional with spin, so the electronic permittivity is HSE06's, on the same structure. In our tests HSE06's electronic permittivity was 5% below the measured one in MnO, and 7 to 25% below PBEsol+U's in four oxides."], "values": {"electronic_permittivity": "4.72 (in HSE06, on the structure from r²SCAN)", "static_permittivity": 16.3, "refractive_index": "2.172 (in HSE06, on the structure from r²SCAN)", "birefringence": "0.268 (in HSE06, on the structure from r²SCAN)", "lowest_optical_vibration_at_Γ_in_cm⁻¹": "123 (in r²SCAN)", "highest_vibration_at_Γ_without_the_longitudinal_shift_in_cm⁻¹": "513 (in r²SCAN)", "highest_vibration_at_Γ_with_the_longitudinal_shift_in_cm⁻¹": 623}, "structure": {"cell": {"a": 3.949, "c": 12.269}, "sites": [["Nd", "4e", 0, 0, 0.3511], ["Cu", "2a", 0, 0, 0], ["O", "4c", 0, 0.5, 0], ["O", "4d", 0, 0.5, 0.25]], "relaxed_in": "r²SCAN", "starting_structure": "a measured one from the Crystallography Open Database"}, "notes_on_the_results": {"notes": ["Electronic permittivity ε∞, with the ions held: 5.09 in the plane of a and b and 3.96 along c, with a mean of 4.72. Well below the gap and above the vibrations, the mean gives a refractive index of 2.172, and the birefringence is 0.268, with the lower index for a field along c.", "Born charges in e, as means over directions: Nd +4.00, Cu +2.03 (principal values +0.52, +2.79 and +2.79), O1 −2.39 (principal values −3.24, −2.06 and −1.87), O2 −2.63 (principal values −2.80, −2.80 and −2.29).", "Static permittivity, with the ions free and the cell held: 17.9 in the plane of a and b and 13.0 along c, with a mean of 16.3. Of the 11.6 that the ions add to the mean, 4.28 comes from the vibration at 292 cm⁻¹ (kinetic energy 80% O and 18% Cu), 2.31 from that at 273 cm⁻¹ (84% O) and 2.23 from that at 123 cm⁻¹ (53% Cu, 26% O and 22% Nd). The polar vibrations' mean frequency, weighted by what each adds and taken over inverse squares, is 206 cm⁻¹.", "Optical vibrations at Γ, without the longitudinal shift, in cm⁻¹: 123* (×2), 124 (×2), 135*, 231, 273, 273*, 292* (×2), 347, 364* (×2), 488* (×2), 511*, 513 (×2). Those marked * are infrared-active. The lowest one's kinetic energy is 53% Cu, 26% O and 22% Nd, and the highest one's 99% O. With the field that a long polar wave brings, the highest frequency in any direction is 623 cm⁻¹, and that vibration's kinetic energy is 85% O.", "For comparison, the crystal was relaxed again and calculated wholly in PBEsol, with a U of 7 eV on Cu. Its volume there is 1.4% smaller. That gives a mean electronic permittivity of 6.93 and a static one of 19.1, with the lowest vibration at 122 cm⁻¹."]}, "run_times": {"this_calculation": ["Our DFT code, r²SCAN finite-difference Γ-point phonons with their ground state (14 atoms, 128 k-points, spin-polarised): 8.7 min on 16 vCPUs (Intel Xeon).", "Our DFT code, r²SCAN single point with Berry-phase polarisation, 10 runs (14 atoms, 7×7×7 k-mesh, spin-polarised): 47 s to 3.8 min each on 16 vCPUs, summing to 21 min.", "Our DFT code, HSE06 single point (14 atoms, 48 k-points, spin-polarised): 2.4 min on 16 vCPUs (Intel Xeon).", "Our DFT code, HSE06 DFPT permittivity and Born charges with their ground state (14 atoms, 48 k-points, spin-polarised): 7.3 min on 32 vCPUs (AMD EPYC).", "Our DFT code, PBEsol+U single point, 6 runs (14 atoms, spin-polarised): from 11 s (36 k-points, light settings) to 46 s (256 k-points) on 4 vCPUs (AMD EPYC), summing to 2.4 min.", "Our DFT code, PBEsol+U search for the lowest filling of the orbitals, 2 runs (14 atoms, 3×3×3 k-mesh, spin-polarised, light settings): 8 to 17 s each on 4 vCPUs (AMD EPYC).", "Our DFT code, PBEsol+U relaxation (14 atoms, 120 k-points, spin-polarised, 6 steps): 33 s on 16 vCPUs (Intel Xeon).", "Our DFT code, PBEsol+U single point with band energies, 3 runs (14 atoms, 200 k-points, spin-polarised): from 10 s (bands at 128 k-points) to 15 s (bands at 44 k-points) on 16 vCPUs, summing to 35 s.", "Our DFT code, PBEsol+U DFPT Γ-point phonons, permittivity and Born charges with their ground state (14 atoms, 200 k-points, 800-point k-mesh for the field's response in a reduced basis, spin-polarised): 17 min on 16 vCPUs (Intel Xeon).", "Together these used 17 vCPU-hours."]}}